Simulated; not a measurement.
{"formula": "Na3In(PO4)2", "space_group": "P2_1/c", "property": "orbital make-up of the electronic states", "method": {"name": "r²SCAN, with Löwdin's projections of the states", "program": "our DFT code", "known_error": "In our tests on 61 crystals, our DFT code and VASP agreed within 0.05 eV on a centre and 1 point on a share nine times in ten, but another choice of orbitals often changes a share by 10 to 60% of itself, and typically moves a centre by 0.1 eV, or by 0.3 for an early metal's d and 0.7 for a metal's p."}, "notes": ["Our DFT code projects the states on free atoms' orbitals, made orthogonal by Löwdin's method, and our own script averages over energy, so counts and shares are approximate.", "A shell's centre is the mean energy of the middle 80% of its filled states, over all its element's atoms, and its marks are the means around their 10% and 90% points. Its count includes its share of the bonds, so a formally empty shell has one too.", "What a shell has below the lowest energy that is counted, as in the 2s bands of N, O and F, is left out, so its count can be short.", "Energies are from the valence-band top, and states are counted down to −12 eV, or −17 for In 5s. A shell may have gaps between its marks, so its centre is a mean and needn't be a level. Weight in a distant band can pull a mark far out, and the centre too.", "The shares of the highest filled and the lowest empty state are means over any states that are degenerate with them. Those within 0.3 eV can differ, since a flatter band nearby can outweigh that state.", "These states are calculated without spin–orbit coupling, which would split In 5p.", "The remaining notes are on the crystal's structure and ground state.", "The gap in r²SCAN is typically 20 to 30% too narrow, by our tests."], "caution": "Some of these results are doubtful; see the notes after them.", "structure": {"cell": {"a": 5.135, "b": 18.251, "c": 8.596, "beta": 124.58}, "sites": [["Na", "4e", 0.0526, 0.0494, 0.2938], ["Na", "4e", 0.3077, 0.6261, 0.0175], ["Na", "4e", 0.3979, 0.1929, 0.6983], ["In", "4e", 0.2035, 0.1278, 0.9869], ["P", "4e", 0.0836, 0.7137, 0.2815], ["P", "4e", 0.4864, 0.5364, 0.7159], ["O", "4e", 0.0189, 0.6715, 0.1119], ["O", "4e", 0.0815, 0.7018, 0.7519], ["O", "4e", 0.1767, 0.1944, 0.1851], ["O", "4e", 0.1803, 0.567, 0.5396], ["O", "4e", 0.2239, 0.0641, 0.7823], ["O", "4e", 0.4162, 0.6971, 0.4613], ["O", "4e", 0.4802, 0.0618, 0.6064], ["O", "4e", 0.4922, 0.049, 0.2122]], "relaxed_in": "r²SCAN", "starting_structure": "a measured one from the Crystallography Open Database"}, "values": {"filled_shells": {"In 5s": {"electrons_per_atom": 0.5, "centre_eV": -6.19, "lower_mark_eV": -8.2, "upper_mark_eV": -2.5}, "In 5p": {"electrons_per_atom": 0.8, "centre_eV": -4.67, "lower_mark_eV": -7.5, "upper_mark_eV": -2.1}, "P 3p": {"electrons_per_atom": 1.1, "centre_eV": -4.73, "lower_mark_eV": -5.9, "upper_mark_eV": -2.7}, "O 2p": {"electrons_per_atom": 5.1, "centre_eV": -2.48, "lower_mark_eV": -5.8, "upper_mark_eV": -0.4}}, "shares_within_0.3_eV_of_the_valence_band_top_percent": {"O 2p": 98, "the rest": 2}, "shares_within_0.3_eV_of_the_conduction_band_bottom_percent": {"In 5s": 33, "O 2p": 9, "P 3p": 2, "the rest": 55}, "shares_of_the_highest_filled_state_percent": {"O 2p": 98, "the rest": 1}, "shares_of_the_lowest_empty_state_percent": {"In 5s": 31, "O 2p": 7, "P 3p": 2, "the rest": 60}}, "ground_state": {"method": "r²SCAN", "program": "our DFT code", "energy_above_hull_meV_per_atom": 0, "magnetic_order": "none"}, "notes_on_the_results": {"notes": ["The rest of the states lies in shells that aren't named, such as most elements' outer s, or in no orbital, as between the atoms. At the conduction-band bottom it is so large that the named shells are a poor description. Most metals' empty p shells aren't projected on, so their neighbours' counts and shares take in part of that weight."]}, "run_times": {"this_property": ["Our DFT code, r²SCAN single point with density of states (56 atoms, 60 k-points, 264-point k-mesh for the density of states): 3.3 min on 16 vCPUs (Intel Xeon)."]}}